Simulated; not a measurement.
{"formula": "HfZrO4", "space_group": "Cmmm", "property": "a dopant's or impurity's charge states, levels and formation energy", "of": {"defect": "Sr on Hf's site"}, "series": ["Guests on Hf's site in HfZrO4 (Cmmm)", "Sr on Hf's site in different crystals"], "results": {"r²SCAN": {"method": {"name": "r²SCAN supercell at one k-point, searched from several starting structures in PBEsol, corrected for its size, and set against HSE06's band edges, with the energies of the states that are stable or nearly so from a larger supercell of 144 atoms", "program": "VASP 6.6.1 for the supercells and the alignment of the band edges, and our DFT code for the host's permittivities, gap in HSE06 and competing phases, with our own scripts for the search, the relaxations and the size correction", "known_error": "As it's run here, against 16 measured levels of s and p elements on a site (12 in Si or Ge), this method was 0.09 eV off on average, or 7% of the gap (34% at worst), where guessing mid-gap is 31% off. That passed our mark. It gave no value for 2 more. The tests of the method as it's run here weren't blind: the calculation, and our rules for which values count, were refined after results on those cases had been seen, though nothing was fitted to them. Localised holes have come out as much as 0.8 eV too deep, which for Zn in Ga₂O₃ was 108% of the measured depth. Formation energies were checked only for 8 interstitial 3d metals in Si, and were 0.43 eV (16%) from measured ones on average, and mostly too low.", "formation_energies": "They are VASP's, all lowered by 0.09 eV, which is our DFT code's difference from it on single points at a charge of −2, each with its own elements. That is because VASP's PAW files here are lighter."}, "values": {"host_band_gap_in_HSE06_eV": 5.3, "stable_charges": [0, -1, -2], "further_charges_may_be_stable": true, "transition_levels": [{"charges": "0/-1", "above_valence_band_eV": null, "below_conduction_band_eV": null}, {"charges": "-1/-2", "rests_on": "the carrier's orbital in the distorted cell without it, which avoids self-interaction", "above_valence_band_eV": 0.85, "below_conduction_band_eV": 4.44, "kind": "hole localised at the defect"}], "formation_energy_with_fermi_level_at_valence_band_top_eV": {"0": null, "-1": 5.35, "-2": 6.21}, "formation_energy_with_fermi_level_in_mid_gap_eV": 0.91, "growth_for_these_energies": {"favours_the_defect": "most", "chemical_potentials_from_elements_at_0_K_eV": {"Sr": -5.72, "Hf": -9.21}, "in_equilibrium_with": ["the phases into which the crystal would decompose, in its place", "O₂ gas at 1000 K and 1 bar", "solid SrHfO₃ from the Materials Project", "solid HfO₂ from the Materials Project"]}, "unpaired_electrons": {"-1": 1, "-2": 0}, "capture_of_a_carrier": {"charge_before": -1, "captures": "electron", "zero_phonon_line_eV": 4.44, "relaxation_energy_eV": 1.33, "mean_phonon_energy_meV": 50, "huang_rhys_factor": 26.4, "classical_barrier_to_nonradiative_capture_eV": 1.83, "emission_peak_if_radiative_eV": 3.12, "emission_width_at_300_K_eV": 0.7}}, "bader_charges": {"method": "Bader's partition of r²SCAN's density in our DFT code, on VASP's structures and spins, in units of e. They are usually much smaller than formal charges.", "by_the_cell's_charge": {"−2": {"guest": 1.59, "atom_that_it_replaces": 2.75, "nearest_neighbours": [{"element": "O", "count": 6, "mean_charge": -1.34, "in_the_perfect_crystal": -1.37}]}}}, "second_code": {"method": "Our DFT code repeated the stable states in r²SCAN as single points on VASP's structures and spins, with its own PAW files and its own energies of the elements. It then searched each for a lower electronic state, with the spin free and the atoms held. The structures, the band edges, any change in a larger supercell and any hydrogen-like estimate are taken from the first calculation, so those aren't checked. For a localised carrier only the closed shell at its structure was repeated, since its energy is taken from that.", "levels_above_valence_band": {"(−1/−2)": {"VASP_eV": 0.85, "dft_eV": 0.86, "difference_as_percent_of_the_gap": 0.0}}, "formation_energy_from_the_elements_in_mid_gap": {"VASP_eV": 4.49, "dft_eV": 4.41, "difference_as_percent": -1.9}, "search_by_charge": {"−2": "It found no state more than 0.05 eV lower."}}}, "HSE06": {"method": {"name": "HSE06 supercell at one k-point, with the atoms relaxed from where r²SCAN left them after a search in PBEsol, and corrected for its size, with r²SCAN's changes of energy in a larger supercell of 144 atoms", "program": "Our DFT code, after the semilocal runs in VASP 6.6.1, with our own scripts for the search, the relaxations and the size correction", "known_error": "As it's run here, against 18 measured levels of s and p elements on a site (13 in Si or Ge), this method was 0.08 eV off on average, or 9% of the gap (36% at worst), and mostly too high, where guessing mid-gap is 32% off. That passed our mark. The tests of the method as it's run here weren't blind: the calculation, and our rules for which values count, were refined after results on those cases had been seen, though nothing was fitted to them. It usually binds a localised hole less deeply than the study in r²SCAN does."}, "values": {"host_band_gap_eV": 5.36, "stable_charges": [1, -2], "further_charges_may_be_stable": true, "transition_levels": [{"charges": "+1/-2", "above_valence_band_eV": 0.68, "below_conduction_band_eV": 4.68}]}}, "DD-RSH-CAM": {"method": {"name": "DD-RSH-CAM supercell at one k-point, with the atoms relaxed from where r²SCAN left them after a search in PBEsol, and corrected for its size, with r²SCAN's changes of energy in a larger supercell of 144 atoms", "program": "Our DFT code, after the semilocal runs in VASP 6.6.1, with our own scripts for the search, the relaxations and the size correction", "known_error": "As it's run here, against 16 measured levels of s and p elements on a site (13 in Si or Ge), this method was 0.10 eV off on average, or 10% of the gap (42% at worst), and mostly too high, where guessing mid-gap is 31% off. That passed our mark. It gave no value for 2 more. The tests of the method as it's run here weren't blind: the calculation, and our rules for which values count, were refined after results on those cases had been seen, though nothing was fitted to them. Localised holes have come out over 1 eV too deep, which for Li in MgO is over 150% of the measured depth."}, "values": {"host_band_gap_eV": 6.52, "stable_charges": [1, -1, -2], "transition_levels": [{"charges": "+1/-1", "above_valence_band_eV": 1.36, "below_conduction_band_eV": 5.16}, {"charges": "-1/-2", "above_valence_band_eV": 1.63, "below_conduction_band_eV": 4.89}]}}}, "agreement": "The functionals r²SCAN, HSE06 and DD-RSH-CAM agree that this defect can turn negative (an acceptor level), but not on whether it can also turn positive (a donor level): in r²SCAN it is stable at a charge of 0, −1 and −2; in HSE06 at +1 and −2; in DD-RSH-CAM at +1, −1 and −2. A level counts here however deep it is, and needn't dope the crystal. In r²SCAN a state at a disputed charge isn't counted, so that difference may not be real. Further charges may be stable in r²SCAN and HSE06. The one level that can be compared is (−1/−2): r²SCAN and DD-RSH-CAM put it 16% and 25% of the way up their gaps, and differ by 9% of the gap. Levels that aren't settled in r²SCAN are left out of this comparison, and may differ more. These results aren't independent: the hybrids start from r²SCAN's structures and spins, or from each other's, and try no other charge, and r²SCAN takes HSE06's band edges.", "formation_energy_from_the_elements_in_mid_gap": {"about": "The guest comes from its element at 0 K, and any atom that it replaces returns to its own, so no compound limits their chemical potentials. The Fermi level is in the middle of HSE06's gap, and each method has its own lowest charge there. The elements have r²SCAN's structures and magnetic orders in each method, but for weak moments and moves worth under 0.05 eV, and any change that r²SCAN found in a larger supercell is added in each. Unless it's noted otherwise, the r²SCAN and rev-vdW-DF2 values are VASP's, shifted by our DFT code's difference from it on single points in r²SCAN. The HSE06 value comes from the same code and supercells as its levels, with no dispersion forces. The rev-vdW-DF2 value comes from single points in VASP on r²SCAN's structures and spins, at each charge within 0.5 eV of the lowest in r²SCAN. HSE06's and rev-vdW-DF2's formation energies haven't been checked against measurements. HSE06's value rests on elemental Hf, and a hybrid is poorly suited to a metal with partly filled d bands.", "r²SCAN": {"program": "VASP, shifted towards our DFT code", "charge": -2, "energy_eV": 4.41}, "HSE06": {"program": "our DFT code", "charge": -2, "energy_eV": 4.43, "by_charge_with_fermi_level_at_valence_band_top_eV": {"+1": 7.75, "−2": 9.79}}, "rev-vdW-DF2": {"program": "VASP, shifted towards our DFT code", "charge": -2, "energy_eV": 3.98}, "agreement": {"on_the_sign": "they agree", "spread_eV": 0.45, "spread_as_percent_of_the_mean_size": 11}}, "explaining_quantities": {"about": "These are for the first supercell, and the charges that came out stable, except those whose energy is only an estimate. Each functional relaxes from the last one's structure, and stops once it's predicted to gain under 8 meV more (16 in r²SCAN, after its first step), so distances may be a few hundredths of an Å off its own minimum, or still the last one's. One k-point can split bonds that should be equal, by as much as 6% for a soft centre in a narrow gap, and so a splitting of that size doesn't show a real distortion. A guest's move off its site may be false too. Orbitals are Kohn–Sham ones at the supercell's one k-point, which misses the band edges, and count from that functional's own valence-band top with no correction for the cell's charge, so they aren't transition levels. The nearest atoms needn't all be bonded.", "host_band_edges_on_r²SCAN's_structure_with_the_mean_potentials_aligned": {"r²SCAN": {"valence_band_top_eV": 0.0, "conduction_band_bottom_eV": 4.17}, "HSE06": {"valence_band_top_eV": -0.7, "conduction_band_bottom_eV": 4.59}}, "host_static_permittivity_in_r²SCAN_principal_values": [27.3, 30.3, 32.2], "r²SCAN": {"moments_and_shares": "within VASP's atomic spheres", "nearest_atoms_of_the_replaced_atom_Å": {"O": [2.08, 2.08, 2.09, 2.09, 2.09, 2.09]}, "by_charge": {"-1": {"nearest_atoms_Å": {"O": [2.29, 2.29, 2.35, 2.35, 2.4, 2.45]}, "guest_off_its_site_Å": 0.1, "largest_move_of_a_host_atom_Å": 0.34, "percent_of_the_trapped_carrier_on_the_guest": 1}, "-2": {"no_atom_moved_in_this_functional": true, "nearest_atoms_Å": {"O": [2.29, 2.29, 2.38, 2.38, 2.38, 2.38]}, "guest_off_its_site_Å": 0.01, "largest_move_of_a_host_atom_Å": 0.3, "the_cell's_moment_μB": 0, "highest_filled_orbital": {"eV": -0.13, "percent_on_the_guest": 0}, "lowest_empty_orbital": {"eV": 4.36, "percent_on_the_guest": 0}}}}, "HSE06": {"moments_and_shares": "Hirshfeld's and Voronoi's, in our DFT code", "nearest_atoms_of_the_replaced_atom_Å": {"O": [2.09, 2.09, 2.1, 2.1, 2.1, 2.1]}, "by_charge": {"+1": {"nearest_atoms_Å": {"O": [2.25, 2.25, 2.28, 2.44, 2.47, 2.55]}, "guest_off_its_site_Å": 0.46, "largest_move_of_a_host_atom_Å": 1.43, "the_cell's_moment_μB": 1, "moment_on_the_guest_μB": 0.02, "highest_filled_orbital": {"eV": -0.13, "percent_on_the_guest": 0}, "lowest_empty_orbital": {"eV": 2.14, "percent_on_the_guest": 3}}, "-2": {"nearest_atoms_Å": {"O": [2.29, 2.29, 2.38, 2.38, 2.38, 2.38]}, "guest_off_its_site_Å": 0.01, "largest_move_of_a_host_atom_Å": 0.29, "the_cell's_moment_μB": 0, "highest_filled_orbital": {"eV": -0.17, "percent_on_the_guest": 0}, "lowest_empty_orbital": {"eV": 5.49, "percent_on_the_guest": 0}}}}, "DD-RSH-CAM": {"moments_and_shares": "Hirshfeld's and Voronoi's, in our DFT code", "nearest_atoms_of_the_replaced_atom_Å": {"O": [2.09, 2.09, 2.09, 2.09, 2.1, 2.1]}, "by_charge": {"+1": {"nearest_atoms_Å": {"O": [2.23, 2.25, 2.29, 2.43, 2.46, 2.56]}, "guest_off_its_site_Å": 0.44, "largest_move_of_a_host_atom_Å": 1.47, "the_cell's_moment_μB": 1, "moment_on_the_guest_μB": 0.02, "highest_filled_orbital": {"eV": -0.14, "percent_on_the_guest": 0}, "lowest_empty_orbital": {"eV": 3.8, "percent_on_the_guest": 4}}, "-1": {"nearest_atoms_Å": {"O": [2.3, 2.3, 2.33, 2.34, 2.4, 2.46]}, "guest_off_its_site_Å": 0.12, "largest_move_of_a_host_atom_Å": 0.33, "the_cell's_moment_μB": 1, "moment_on_the_guest_μB": 0.01, "highest_filled_orbital": {"eV": -0.16, "percent_on_the_guest": 0}, "lowest_empty_orbital": {"eV": 3.52, "percent_on_the_guest": 1}}, "-2": {"nearest_atoms_Å": {"O": [2.31, 2.31, 2.38, 2.38, 2.38, 2.38]}, "guest_off_its_site_Å": 0.0, "largest_move_of_a_host_atom_Å": 0.3, "the_cell's_moment_μB": 0, "highest_filled_orbital": {"eV": -0.15, "percent_on_the_guest": 0}, "lowest_empty_orbital": {"eV": 6.66, "percent_on_the_guest": 0}}}}}, "structure": {"host": {"relaxed_in": "r²SCAN", "relaxed_by": "our DFT code", "cell": {"a": 6.855, "b": 6.871, "c": 3.238}, "sites": [["Hf", "2a", 0, 0, 0], ["Zr", "2c", 0.5, 0, 0.5], ["O", "4g", 0.3043, 0, 0], ["O", "4j", 0, 0.1935, 0.5]], "starting_structure": "a calculated one from the Materials Project"}, "defect_in_r²SCAN": {"supercell_vectors_Å": [[6.855, -6.871, 0.0], [-6.855, -6.871, 0.0], [0.0, 0.0, -9.715]], "the_16_nearest_atoms_from_the_guest_by_charge_Å": {"-1": [["O", 2.29, 0.13, -0.01], ["O", -2.29, 0.13, -0.01], ["O", 0.0, -1.37, -1.91], ["O", 0.0, -1.38, 1.9], ["O", 0.0, 1.53, -1.85], ["O", 0.0, 1.55, 1.91], ["Hf", 0.0, 0.11, -3.24], ["Hf", 0.0, -0.02, 3.33], ["O", -1.34, -3.31, -0.02], ["O", 1.34, -3.31, -0.02], ["Zr", 0.0, -3.36, 1.62], ["Zr", 0.0, -3.35, -1.66], ["O", -1.34, 3.5, 0.01], ["O", 1.34, 3.5, 0.01], ["O", 2.07, 0.14, 3.19], ["O", -2.07, 0.14, 3.19]], "-2": [["O", 2.29, -0.01, 0.0], ["O", -2.29, -0.01, 0.0], ["O", 0.0, 1.45, 1.89], ["O", 0.0, 1.45, -1.89], ["O", 0.0, -1.46, 1.89], ["O", 0.0, -1.46, -1.88], ["Hf", 0.0, -0.01, -3.26], ["Hf", 0.0, -0.01, 3.26], ["O", 1.35, 3.4, 0.0], ["O", -1.35, 3.4, 0.0], ["O", -1.35, -3.42, 0.0], ["O", 1.35, -3.42, 0.0], ["Zr", 0.0, 3.43, 1.64], ["Zr", 0.0, 3.43, -1.64], ["Zr", 0.0, -3.44, 1.63], ["Zr", 0.0, -3.44, -1.64]]}}}, "notes": {"on all the methods": ["Charges from +2 to −2 were calculated, in a supercell of 72 atoms whose images lie 9.7 Å apart. There, at one mean-value k-point, away from Γ, VASP relaxed 48 defect structures with PBEsol, and then, with r²SCAN, the best at each charge that the defect held. A relaxation stops, often at its first step in the second functional, once it is predicted to gain under 4 meV more in the first or 8 meV in the second (16 after its first step), and that gain is counted. One that runs out of steps may have up to 50 meV left. The size correction (after Kumagai and Oba) uses a static permittivity of 27 to 32 by axis. Of the structures in PBEsol, 28 began from random distortions, at charges of +1, 0 and −2, and 24 of these came to no usable end. Where PBEsol left other forms near the best there, the lowest few were relaxed in r²SCAN too. Last, one in PBEsol began from the best structure of a nearby charge. That stage found no clearly lower state that is counted.", "Only the nearest neighbours are listed, so longer bonds may be left out.", "Every value leaves out spin–orbit coupling, which in r²SCAN hardly changes the host's gap.", "The host was relaxed with its symmetry kept. On a coarser k-mesh that both codes took, VASP's gap with the supercell's PAW files differs from our DFT code's in HSE06 by −0.014 eV (−0.3%), and in DD-RSH-CAM by −0.007 eV (−0.1%).", "DD-RSH-CAM's share of exact exchange comes from the electronic permittivity in r²SCAN, and wasn't made self-consistent. Fitted to the screening in the random-phase approximation on r²SCAN's bands, its inverse range is 1.44 Å⁻¹.", "The search can still miss a lower structure. In 91 settled defects of a random sample, twelve further random starting structures at each charge that they held lowered the least energy at some Fermi level by over 0.1 eV in 11, in r²SCAN's first supercell. The median of those falls was 0.4 eV (17% of the gap), and the largest 1.9 eV. Counting unstable charges too, 27 of 424 states fell by over 0.1 eV. This record's values include no such further random structures.", "To scale any error here, 0.1 eV is 1.9% of this crystal's gap in HSE06. The tests and other runs of ours that the methods' notes cite mostly used earlier builds of the programs."], "on r²SCAN": ["Aligned by the mean electrostatic potential, HSE06's valence-band top lies 0.70 eV below r²SCAN's, and its conduction-band bottom 0.42 eV above r²SCAN's, whose gap is 4.17 eV with the supercell's settings. Unless it is said below, a deep level stays put while those edges move, so its depth changes by that edge's shift.", "With r²SCAN, VASP also relaxed the states that are stable or nearly so in a larger supercell, of 144 atoms whose images lie 13.7 Å apart, and corrected them likewise. That changed their energies by −0.16 eV at 0, −0.13 eV at −1 with the hole trapped and −0.02 eV at −2. The results include those changes, while the structures are the first cell's. Any other charge takes the change of the nearest one that was repeated without a trapped carrier. Counting from the valence-band top, the first cell alone gave (0/−1) not settled; (−1/−2) at 0.74 eV. A still larger cell might move (−1/−2) by up to as much again, either way.", "The level (0/−1) isn't given: a further hole may well be held like the one before it, but this method can't show how deeply. At the level (−1/−2) the hole is localised on a single O (one with 1 Hf, 1 Sr and 1 Zr neighbours). Its energy is taken from the orbital that it empties, in the distorted cell with that orbital filled, since r²SCAN would spread it out, and moves with the valence-band top from r²SCAN to HSE06. It isn't known whether the defect can turn positive.", "At a charge of −2, it has 6 O at 2.29 to 2.38 Å, where Hf had 6 O at 2.09 Å. At a charge of −1 the defect has the localised hole. 74% of its orbital is on one O. The O's bond to Hf, of 2.00 Å, lengthens by 0.12 Å, its bond to Zr, of 2.00 Å, lengthens by 0.18 Å, and its bond to Sr, of 2.38 Å, lengthens by 0.08 Å.", "At a charge of 0 it or the atoms near it can rearrange, but the best such structure that was found misses being stable by 0.03 eV where it comes nearest: it has 6 O at 2.26 to 2.49 Å, where Hf had 6 O at 2.09 Å, and lies 0.5 Å off the site, and one O atom has moved 1.2 Å off its site, and two O have formed a bond of 1.48 Å.", "These energies put the crystal 53 meV per atom above its competing phases of other formulas, so it is taken as level with them, which narrows the chemical potentials' range or fixes them.", "At a charge of −1 the defect can capture an electron from the conduction-band bottom, which frees 4.44 eV. The atoms then move, by 3.3 amu^½ Å in mass-weighted distance, and give 1.33 eV to phonons, so the emission peaks at 3.12 eV. That relaxation includes its change of +0.04 eV from the first supercell to the larger one in r²SCAN, since that cell changed the two charges' energies unequally. Of the first supercell's 1.29 eV, 0.38 eV is the correction for the cell's size, mostly for the ions' polarisation beyond it. The motion and its forces are only those within the cell. By the forces that set off that motion, the phonons' mean energy is 50 meV, and so the Huang–Rhys factor is 26. That makes the band 0.61 eV wide at half its height in the cold, and 0.70 eV at 300 K. The two states' parabolas cross 1.8 eV up, which is the classical barrier to capture without light. Any error in HSE06's gap passes into these energies. Stiff modes rule the phonons' mean energy, so the Huang–Rhys factor is a lower bound. The electron is taken from its band's edge, though by this method it first traps itself in this crystal, by 0.37 eV, which would lower the zero-phonon line by as much. In our tests of an earlier version of this method in GaN, emission peaks were 0.15 to 0.9 eV too low, or 4 to 26% of its gap.", "These further numbers aren't settled. A state at a charge of +1 isn't counted, since this method can't put a further, loosely held hole on the same footing as the trapped first one. If it is counted, then by r²SCAN's own states, at +1, 0 and −2, without the trapped one, (+1/−2) lies 0.58 eV above the valence-band top.", "By this method a hole also traps itself in the perfect crystal, by 0.34 eV, so no more than the rest of its depth binds it to the defect.", "These numbers aren't settled, and are only for information. With the Fermi level at the valence-band top, the formation energy came out at 5.32 eV or less at a charge of 0. A bound isn't a run's energy, but that of the next charge with a weakly bound carrier added.", "O₂ is taken as no richer than at 1000 K and 1 bar, and all else is at 0 K. With the Fermi level less than 2.19 eV below the conduction-band bottom its energy is below zero, so it would form until it had pushed the Fermi level back. No growth is in equilibrium with so unstable a crystal. ", "HSE06 often makes so wide a gap too narrow, by a few tenths of an eV or, in the widest, by over 2 eV, so levels may lie further from one edge or both than is given, and one just inside the true gap may be missed. The edges' error also passes into the formation energies of charged states, and of those with a shallow or localised carrier.", "The chemical potentials rest on energies at 0 K in r²SCAN, by our DFT code, of the elements, the host and any competing phases, each relaxed within its symmetry and searched for lower magnetic states in small cells. Those phases were picked from lists of known and predicted crystals by earlier calculations and learned potentials' estimates, so one may have been missed. Unmeasured cells that seem to be only the host with a little of the guest weren't counted."], "on HSE06": ["Our DFT code then relaxed the perfect cell and four of the defect's structures in HSE06, on the same lattice. The perfect cell's atoms moved by up to 0.01 Å, which gained 0.09 eV, and the defect's structures were given the same moves beforehand. The valence-band top and the gap of 5.36 eV are HSE06's by our DFT code for the crystal's own cell, whose atoms were relaxed likewise, but on a k-mesh and with its symmetry kept. That widened the gap by 0.06 eV.", "At each structure's end our DFT code searched for a lower electronic state, with the net spin free. The atoms were held in that search, so it can miss a state that is lower only once they have moved. For the states that count it found none more than 0.03 eV lower.", "With r²SCAN, VASP also relaxed the states that are stable or nearly so in a larger supercell, of 144 atoms whose images lie 13.7 Å apart, and corrected them likewise. That changed their energies by −0.16 eV at 0, −0.13 eV at −1 and −0.02 eV at −2. HSE06 wasn't run in that cell, and its energies at those charges are given the same changes. A still larger cell might move a level by up to as much again, either way. Any other charge takes the change of the nearest one that was repeated without a trapped carrier. Where its own hole is spread and not trapped, that state takes the change of the one without it.", "As the Fermi level rises through the gap, the defect's charge goes from +1 to −2. (+1/−2) lies 0.68 eV above the valence-band top and 4.68 eV below the conduction-band bottom. It takes more than one electron at once (negative U), and there the charge 0 lies 0.23 eV higher and −1 lies 0.09 eV higher.", "Counting from the valence-band top, the study from r²SCAN's energies, in HSE06's gap of 5.30 eV on r²SCAN's structure, has (0/−1) not settled; (−1/−2) at 0.85 eV. That study's energy at a charge of −1 isn't plain r²SCAN's, whose self-interaction tends to spread a carrier. The trapped hole's energy is taken from its orbital, as calculated in the same structure without that carrier.", "At a charge of −2, it has 6 O at 2.29 to 2.38 Å, where Hf had 6 O at 2.10 Å. At a charge of +1, with one unpaired electron and 79% of the atoms' spin on two O, it has 6 O at 2.25 to 2.55 Å, where Hf had 6 O at 2.10 Å, and lies 0.5 Å off the site, and one O atom has moved 1.4 Å off its site, and two O have formed a bond of 1.32 Å.", "The defect's own relaxation in HSE06 gained 0.16 eV at +1, 0.05 eV at 0, 0.01 eV at −1 and 0.00 eV at −2. With self-interaction taken out, the study in r²SCAN traps a hole 0.85 eV from the valence-band top, at a charge of −1. Methods can differ by half an eV or more on such a carrier, even on one structure.", "The following capture's numbers are only for information, and aren't settled, since one of its two states isn't counted as stable. At a charge of +1 the defect can capture an electron from the conduction-band bottom, which frees 4.45 eV. The atoms then move, by 3.5 amu^½ Å in mass-weighted distance, and give 1.57 eV to phonons, so the emission peaks at 2.88 eV. Of that relaxation, 0.36 eV is the correction for the cell's size, mostly for the ions' polarisation beyond it. The motion and its forces are only those within the cell. By the forces that set off that motion, the phonons' mean energy is 86 meV, and so the Huang–Rhys factor is 18. That makes the band 0.87 eV wide at half its height in the cold, and 0.90 eV at 300 K. The two states' parabolas cross 1.3 eV up, which is the classical barrier to capture without light. Any error in HSE06's gap passes into these energies. This capture is at the level (+1/0), 0.91 eV above the valence-band top and 4.45 eV below the conduction-band bottom. That isn't among the levels above, since the state at a charge of 0 misses being stable by 0.23 eV where it comes nearest. In that state, it has 6 O at 2.26 to 2.48 Å, where Hf had 6 O at 2.10 Å, and lies 0.5 Å off the site, and one O atom has moved 1.2 Å off its site, and two O have formed a bond of 1.44 Å.", "HSE06 often makes so wide a gap too narrow, by a few tenths of an eV or, in the widest, by over 2 eV, so levels may lie further from one edge or both than is given, and one just inside the true gap may be missed.", "The search can miss holes that are trapped on separate anions, and the hybrid was given a further start for them only where its notes say so, on one choice of atoms. So a state with several holes may lie lower than any here, by some tenths of an eV or more, which would move or add levels on the valence band's side."], "on DD-RSH-CAM": ["Our DFT code then relaxed the perfect cell and four of the defect's structures in DD-RSH-CAM, on the same lattice. The perfect cell's atoms moved by up to 0.02 Å, which gained 0.13 eV, and the defect's structures were given the same moves beforehand. The valence-band top and the gap of 6.52 eV are DD-RSH-CAM's by our DFT code for the crystal's own cell, whose atoms were relaxed likewise, but on a k-mesh and with its symmetry kept. That widened the gap by 0.09 eV. DD-RSH-CAM's share of exact exchange falls from 100% at short range to 22% at long range, which is the inverse of the crystal's electronic permittivity, and is half way between at 0.3 Å. Where a band edge is made of d levels whose shell isn't full, DD-RSH-CAM's gap can be far too wide: by 1 to 3 eV in the monoxides from MnO to NiO (Liu et al., 2020, J. Phys.: Condens. Matter 32, 015502). In our tests it is 0.7 eV too wide in TiO₂, whose shell is empty, and in LiCoO₂, whose cobalt has no moment, it is 6.5 eV where HSE06 gives 4.2.", "At each structure's end our DFT code searched for a lower electronic state, with the net spin free. The atoms were held in that search, so it can miss a state that is lower only once they have moved. For the states that count it found none more than 0.03 eV lower.", "With r²SCAN, VASP also relaxed the states that are stable or nearly so in a larger supercell, of 144 atoms whose images lie 13.7 Å apart, and corrected them likewise. That changed their energies by −0.16 eV at 0, −0.13 eV at −1 and −0.02 eV at −2. DD-RSH-CAM wasn't run in that cell, and its energies at those charges are given the same changes. A still larger cell might move a level by up to as much again, either way. Any other charge takes the change of the nearest one that was repeated without a trapped carrier. Where its own hole is spread and not trapped, that state takes the change of the one without it.", "As the Fermi level rises through the gap, the defect's charge goes from +1 to −1, then −2. (+1/−1) lies 1.36 eV above the valence-band top and 5.16 eV below the conduction-band bottom. It takes more than one electron at once (negative U), and there the charge 0 lies 0.37 eV higher. (−1/−2) lies 1.63 eV above the valence-band top and 4.89 eV below the conduction-band bottom.", "Counting from the valence-band top, the study from r²SCAN's energies, in HSE06's gap of 5.3 eV, has (0/−1) not settled; (−1/−2) at 0.85 eV. That puts (−1/−2) 4.44 eV below HSE06's conduction-band bottom. That study's energy at a charge of −1 isn't plain r²SCAN's, whose self-interaction tends to spread a carrier. The trapped hole's energy is taken from its orbital, as calculated in the same structure without that carrier.", "At a charge of −2, it has 6 O at 2.31 to 2.38 Å, where Hf had 6 O at 2.10 Å. At a charge of −1, with one unpaired electron and 86% of the atoms' spin on one O, it has 6 O at 2.30 to 2.46 Å, where Hf had 6 O at 2.10 Å. At a charge of +1, with one unpaired electron and 85% of the atoms' spin on two O, it has 6 O at 2.23 to 2.56 Å, where Hf had 6 O at 2.10 Å, and lies 0.4 Å off the site, and one O atom has moved 1.5 Å off its site, and two O have formed a bond of 1.29 Å.", "The defect's own relaxation in DD-RSH-CAM gained 0.31 eV at +1, 0.10 eV at 0, 0.03 eV at −1 and 0.01 eV at −2. With self-interaction taken out, the study in r²SCAN traps a hole 0.85 eV from the valence-band top, at a charge of −1. Methods can differ by half an eV or more on such a carrier, even on one structure.", "The following capture's numbers are only for information, and aren't settled, since one of its two states isn't counted as stable. At a charge of +1 the defect can capture an electron from the conduction-band bottom, which frees 4.79 eV. The atoms then move, by 3.3 amu^½ Å in mass-weighted distance, and give 1.76 eV to phonons, so the emission peaks at 3.03 eV. Of that relaxation, 0.38 eV is the correction for the cell's size, mostly for the ions' polarisation beyond it. The motion and its forces are only those within the cell. By the forces that set off that motion, the phonons' mean energy is 95 meV, and so the Huang–Rhys factor is 18. That makes the band 0.96 eV wide at half its height in the cold, and 0.99 eV at 300 K. The two states' parabolas cross 1.3 eV up, which is the classical barrier to capture without light. Any error in DD-RSH-CAM's gap passes into these energies. This capture is at the level (+1/0), 1.73 eV above the valence-band top and 4.79 eV below the conduction-band bottom. That isn't among the levels above, since the state at a charge of 0 misses being stable by 0.37 eV where it comes nearest. In that state, it has 6 O at 2.26 to 2.47 Å, where Hf had 6 O at 2.10 Å, and lies 0.5 Å off the site, and one O atom has moved 1.2 Å off its site, and two O have formed a bond of 1.43 Å.", "The search can miss holes that are trapped on separate anions, and the hybrid was given a further start for them only where its notes say so, on one choice of atoms. So a state with several holes may lie lower than any here, by some tenths of an eV or more, which would move or add levels on the valence band's side."]}, "run_times": ["HSE06 single point, with a search for lower states, in our DFT code, 2 runs (72 atoms): 416 to 493 s each on 8 vCPUs (AMD EPYC, Intel Xeon).", "HSE06 relaxation, with a search for lower states, in our DFT code, 5 runs (72 atoms): 308 to 4,247 s each on 8 vCPUs (AMD EPYC, Intel Xeon).", "HSE06 band edges of the host in our DFT code (6 atoms): 9 s on 16 vCPUs (AMD EPYC).", "HSE06 relaxation of the host's own cell in our DFT code (6 atoms): 38 s on 8 vCPUs (Intel Xeon).", "HSE06 band edges of the host in our DFT code (6 atoms): 15 s on 8 vCPUs (AMD EPYC).", "DD-RSH-CAM single point, with a search for lower states, in our DFT code, 2 runs (72 atoms): 485 to 762 s each on 8 vCPUs (AMD EPYC).", "DD-RSH-CAM relaxation, with a search for lower states, in our DFT code, 5 runs (72 atoms): 475 to 5,329 s each on 8 vCPUs (AMD EPYC, Intel Xeon).", "DD-RSH-CAM band edges of the host in our DFT code (6 atoms): 15 s on 16 vCPUs (AMD EPYC).", "DD-RSH-CAM relaxation of the host's own cell in our DFT code (6 atoms): 37 s on 8 vCPUs (AMD EPYC).", "DD-RSH-CAM band edges of the host in our DFT code (6 atoms): 45 s on 8 vCPUs (Intel Xeon).", "HSE06 single point of a reference in our DFT code, 2 runs (1 to 2 atoms): 17 to 61 s each on 8 vCPUs (AMD EPYC).", "r²SCAN single point, with a search for lower states, in our DFT code, 3 runs (72 atoms): 45 to 91 s each on 8 vCPUs (AMD EPYC, Intel Xeon).", "r²SCAN single point of a reference in our DFT code, 2 runs (1 to 2 atoms): 3 to 7 s each on 8 vCPUs (AMD EPYC)."]}